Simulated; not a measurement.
{"material": "amorphous Hf₀.₇Ca₀.₃O₁.₇ on 4H-SiC", "family": "amorphous insulators on GaN and silicon carbide", "design": {"channel": "4H-SiC", "host": "Hf", "guest": "Ca", "share": 0.3, "nitrogen": 0}, "what": "one periodic stack of amorphous Hf₀.₇Ca₀.₃O₁.₇ and 4H-SiC(0001), with two interfaces", "formula": "Ca11Hf25C120H24O73Si120", "method": "Quenched from the melt with the learned potential PET-MAD, and partly relaxed in r²SCAN with the channel's inner planes held. The barriers use this stack's line-up, HSE06 edges for the channel, and dielectric-dependent PBE0 edges for the vibrating glass. The channel is two mirrored halves, whose backs are capped with hydrogen and face each other across a gap.", "check_against_measurements": {"summary": "Barriers for holes were compared with 18 photoemission values from three groups, mostly of simple oxides on GaN. A change of insulator within one group's values was 0.63 eV off, against 1.03 eV for predicting no change, but among the metal oxides alone it was hardly better than predicting no change. Barriers for electrons failed the same check (1.6 eV off, no better than no change), and oxynitrides, the interface's own dipole and the other properties are unchecked.", "properties": {"barrier for holes": {"bar": "missed, with an error in a change of 0.63 eV, where 0.5 was allowed and predicting no change gives 1.03", "least_change_taken_as_resolved": "0.65 eV"}}, "failed": {"barrier for electrons": "an error in a change of 1.63 eV, against a bar of 0.50 and 1.60 for predicting no change"}}, "known_limit": "Against 12 measured cases on GaN and SiC, ten of this method's conduction edges were within about 0.8 eV, as often high as low. MgO's was about 3 eV too low, and that of an oxide of Al and Ti 1.5 eV too high. So a change in the barrier for electrons between insulators was no better than predicting none.", "caveats": ["By our own rule, a cell is partly crystallised if its cations' strongest Bragg peak is over half a perfect crystal's. Glassy ones have 0.15 to 0.4 of it, and some lie between.", "The hybrid's gaps of these glasses can miss those of real films by about 2 eV either way. Silica's is 9.9 eV against a measured 8.9 (Afanas'ev and Stesmans, 2000), and MgO's barriers on GaN are 2.3 eV for holes and 0.1 for electrons, against a measured 1.2 and 2.8 (Supardan and colleagues, 2019)."], "against_photoemission": "This very pair wasn't compared. In the check's HfO₂ on 4H-SiC, the insulator's conduction edge over the channel's valence edge is 0.23 eV above one group's measured value, and the barrier for holes is 0.57 eV above one group's measured value. This design may miss by another amount.", "quench_ps": 13.8, "partly_crystallised": false, "strongest_bragg_peak_of_the_cations": 0.265, "barriers_ev": {"electrons": 0.243, "holes": 2.935}, "r2scan_gap_at_one_k_point_ev": 2.066, "largest_force_left_ev_angstrom": 0.093, "structure_from_learned_potential": {"lattice_angstrom": [[9.228, 5.328, 0.0], [-9.228, 5.328, 0.0], [0.0, 0.0, 48.727]], "sites_fractional": [["Si", 0.9895, 0.4925, 0.5634], ["Si", 0.1674, 0.8346, 0.5647], ["Si", 0.9967, 0.0019, 0.5636], ["Si", 0.1629, 0.3362, 0.5635], ["Si", 0.3298, 0.6667, 0.5622], ["Si", 0.3299, 0.1655, 0.5624], ["Si", 0.4955, 0.4991, 0.5631], ["Si", 0.6634, 0.832, 0.5614], ["Si", 0.4981, 0.9977, 0.5611], ["Si", 0.6604, 0.3326, 0.5615], ["Si", 0.8256, 0.6619, 0.5648], ["Si", 0.8295, 0.166, 0.5603], ["C", 0.159, 0.6639, 0.551], ["C", 0.3301, 0.9986, 0.5495], ["C", 0.1636, 0.1669, 0.5504], ["C", 0.331, 0.5, 0.5497], ["C", 0.4976, 0.832, 0.5487], ["C", 0.495, 0.3326, 0.5496], ["C", 0.6631, 0.6645, 0.5499], ["C", 0.8313, 0.9993, 0.5491], ["C", 0.6633, 0.1672, 0.5488], ["C", 0.8283, 0.4987, 0.5498], ["C", 0.9972, 0.8325, 0.5522], ["C", 0.9963, 0.3327, 0.5491], ["Si", 0.1647, 0.6662, 0.5115], ["Si", 0.3321, 0.9993, 0.5108], ["Si", 0.166, 0.1666, 0.5113], ["Si", 0.3331, 0.4999, 0.5111], ["Si", 0.4996, 0.8328, 0.5104], ["Si", 0.4989, 0.3333, 0.5107], ["Si", 0.666, 0.6659, 0.5111], ["Si", 0.8335, 0.9998, 0.5105], ["Si", 0.6661, 0.167, 0.5103], ["Si", 0.8328, 0.5001, 0.511], ["Si", 0.9996, 0.833, 0.5119], ["Si", 0.9999, 0.3338, 0.5107], ["C", 0.1667, 0.5, 0.4979], ["C", 0.3333, 0.8333, 0.4979], ["C", 0.1667, 1.0, 0.4979], ["C", 0.3333, 0.3333, 0.4979], ["C", 0.5, 0.6667, 0.4979], ["C", 0.5, 0.1667, 0.4979], ["C", 0.6667, 0.5, 0.4979], ["C", 0.8333, 0.8333, 0.4979], ["C", 0.6667, 1.0, 0.4979], ["C", 0.8333, 0.3333, 0.4979], ["C", 0.0, 0.6667, 0.4979], ["C", 0.0, 0.1667, 0.4979], ["Si", 0.1667, 0.5, 0.4591], ["Si", 0.3333, 0.8333, 0.4591], ["Si", 0.1667, 1.0, 0.4591], ["Si", 0.3333, 0.3333, 0.4591], ["Si", 0.5, 0.6667, 0.4591], ["Si", 0.5, 0.1667, 0.4591], ["Si", 0.6667, 0.5, 0.4591], ["Si", 0.8333, 0.8333, 0.4591], ["Si", 0.6667, 1.0, 0.4591], ["Si", 0.8333, 0.3333, 0.4591], ["Si", 0.0, 0.6667, 0.4591], ["Si", 0.0, 0.1667, 0.4591], ["C", 0.1667, 0.6667, 0.4461], ["C", 0.3333, 0.0, 0.4461], ["C", 0.1667, 0.1667, 0.4461], ["C", 0.3333, 0.5, 0.4461], ["C", 0.5, 0.8333, 0.4461], ["C", 0.5, 0.3333, 0.4461], ["C", 0.6667, 0.6667, 0.4461], ["C", 0.8333, 0.0, 0.4461], ["C", 0.6667, 0.1667, 0.4461], ["C", 0.8333, 0.5, 0.4461], ["C", 0.0, 0.8333, 0.4461], ["C", 0.0, 0.3333, 0.4461], ["Si", 0.1667, 0.6667, 0.4074], ["Si", 0.3333, 0.0, 0.4074], ["Si", 0.1667, 0.1667, 0.4074], ["Si", 0.3333, 0.5, 0.4074], ["Si", 0.5, 0.8333, 0.4074], ["Si", 0.5, 0.3333, 0.4074], ["Si", 0.6667, 0.6667, 0.4074], ["Si", 0.8333, 0.0, 0.4074], ["Si", 0.6667, 0.1667, 0.4074], ["Si", 0.8333, 0.5, 0.4074], ["Si", 0.0, 0.8333, 0.4074], ["Si", 0.0, 0.3333, 0.4074], ["C", 1.0, 0.5, 0.3946], ["C", 0.1667, 0.8333, 0.3946], ["C", 0.0, 0.0, 0.3946], ["C", 0.1667, 0.3333, 0.3946], ["C", 0.3333, 0.6667, 0.3946], ["C", 0.3333, 0.1667, 0.3946], ["C", 0.5, 0.5, 0.3946], ["C", 0.6667, 0.8333, 0.3946], ["C", 0.5, 1.0, 0.3946], ["C", 0.6667, 0.3333, 0.3946], ["C", 0.8333, 0.6667, 0.3946], ["C", 0.8333, 0.1667, 0.3946], ["Si", 1.0, 0.5, 0.3557], ["Si", 0.1667, 0.8333, 0.3557], ["Si", 0.0, 0.0, 0.3557], ["Si", 0.1667, 0.3333, 0.3557], ["Si", 0.3333, 0.6667, 0.3557], ["Si", 0.3333, 0.1667, 0.3557], ["Si", 0.5, 0.5, 0.3557], ["Si", 0.6667, 0.8333, 0.3557], ["Si", 0.5, 1.0, 0.3557], ["Si", 0.6667, 0.3333, 0.3557], ["Si", 0.8333, 0.6667, 0.3557], ["Si", 0.8333, 0.1667, 0.3557], ["C", 0.1667, 0.6667, 0.3428], ["C", 0.3333, 0.0, 0.3428], ["C", 0.1667, 0.1667, 0.3428], ["C", 0.3333, 0.5, 0.3428], ["C", 0.5, 0.8333, 0.3428], ["C", 0.5, 0.3333, 0.3428], ["C", 0.6667, 0.6667, 0.3428], ["C", 0.8333, 0.0, 0.3428], ["C", 0.6667, 0.1667, 0.3428], ["C", 0.8333, 0.5, 0.3428], ["C", 0.0, 0.8333, 0.3428], ["C", 0.0, 0.3333, 0.3428], ["H", 0.1667, 0.6667, 0.3208], ["H", 0.3333, 0.0, 0.3208], ["H", 0.1667, 0.1667, 0.3208], ["H", 0.3333, 0.5, 0.3208], ["H", 0.5, 0.8333, 0.3208], ["H", 0.5, 0.3333, 0.3208], ["H", 0.6667, 0.6667, 0.3208], ["H", 0.8333, 0.0, 0.3208], ["H", 0.6667, 0.1667, 0.3208], ["H", 0.8333, 0.5, 0.3208], ["H", 0.0, 0.8333, 0.3208], ["H", 0.0, 0.3333, 0.3208], ["Si", 0.999, 0.499, 0.9984], ["Si", 0.1696, 0.8386, 0.9984], ["Si", 0.9987, 0.0004, 0.0004], ["Si", 0.1724, 0.3354, 0.0003], ["Si", 0.3316, 0.665, 0.9988], ["Si", 0.3351, 0.1663, 0.0007], ["Si", 0.5043, 0.5047, 0.0], ["Si", 0.6662, 0.8335, 0.0006], ["Si", 0.5017, 0.0015, 0.0006], ["Si", 0.6677, 0.3366, 0.9992], ["Si", 0.8354, 0.6688, 0.0007], ["Si", 0.834, 0.1678, 0.9982], ["C", 0.1659, 0.6675, 0.0115], ["C", 0.3349, 0.0016, 0.0134], ["C", 0.1676, 0.1664, 0.0129], ["C", 0.3363, 0.5022, 0.0129], ["C", 0.4979, 0.8319, 0.0125], ["C", 0.5008, 0.3354, 0.0124], ["C", 0.668, 0.6681, 0.0136], ["C", 0.8334, 0.0021, 0.0127], ["C", 0.6695, 0.1699, 0.0125], ["C", 0.8345, 0.5003, 0.0128], ["C", 0.0022, 0.8362, 0.0127], ["C", 0.0027, 0.3337, 0.0118], ["Si", 0.1663, 0.6667, 0.0508], ["Si", 0.3333, 0.0, 0.0517], ["Si", 0.1667, 0.1664, 0.0517], ["Si", 0.3339, 0.5007, 0.0516], ["Si", 0.4991, 0.8327, 0.0514], ["Si", 0.5004, 0.3337, 0.0515], ["Si", 0.6667, 0.6668, 0.0519], ["Si", 0.8334, 0.0007, 0.0515], ["Si", 0.6676, 0.1676, 0.0513], ["Si", 0.8337, 0.4998, 0.0514], ["Si", 0.0006, 0.8339, 0.0515], ["Si", 0.0002, 0.3334, 0.051], ["C", 0.1667, 0.5, 0.0645], ["C", 0.3333, 0.8333, 0.0645], ["C", 0.1667, 1.0, 0.0645], ["C", 0.3333, 0.3333, 0.0645], ["C", 0.5, 0.6667, 0.0645], ["C", 0.5, 0.1667, 0.0645], ["C", 0.6667, 0.5, 0.0645], ["C", 0.8333, 0.8333, 0.0645], ["C", 0.6667, 1.0, 0.0645], ["C", 0.8333, 0.3333, 0.0645], ["C", 0.0, 0.6667, 0.0645], ["C", 0.0, 0.1667, 0.0645], ["Si", 0.1667, 0.5, 0.1033], ["Si", 0.3333, 0.8333, 0.1033], ["Si", 0.1667, 1.0, 0.1033], ["Si", 0.3333, 0.3333, 0.1033], ["Si", 0.5, 0.6667, 0.1033], ["Si", 0.5, 0.1667, 0.1033], ["Si", 0.6667, 0.5, 0.1033], ["Si", 0.8333, 0.8333, 0.1033], ["Si", 0.6667, 1.0, 0.1033], ["Si", 0.8333, 0.3333, 0.1033], ["Si", 0.0, 0.6667, 0.1033], ["Si", 0.0, 0.1667, 0.1033], ["C", 0.1667, 0.6667, 0.1163], ["C", 0.3333, 0.0, 0.1163], ["C", 0.1667, 0.1667, 0.1163], ["C", 0.3333, 0.5, 0.1163], ["C", 0.5, 0.8333, 0.1163], ["C", 0.5, 0.3333, 0.1163], ["C", 0.6667, 0.6667, 0.1163], ["C", 0.8333, 0.0, 0.1163], ["C", 0.6667, 0.1667, 0.1163], ["C", 0.8333, 0.5, 0.1163], ["C", 0.0, 0.8333, 0.1163], ["C", 0.0, 0.3333, 0.1163], ["Si", 0.1667, 0.6667, 0.155], ["Si", 0.3333, 0.0, 0.155], ["Si", 0.1667, 0.1667, 0.155], ["Si", 0.3333, 0.5, 0.155], ["Si", 0.5, 0.8333, 0.155], ["Si", 0.5, 0.3333, 0.155], ["Si", 0.6667, 0.6667, 0.155], ["Si", 0.8333, 0.0, 0.155], ["Si", 0.6667, 0.1667, 0.155], ["Si", 0.8333, 0.5, 0.155], ["Si", 0.0, 0.8333, 0.155], ["Si", 0.0, 0.3333, 0.155], ["C", 1.0, 0.5, 0.1678], ["C", 0.1667, 0.8333, 0.1678], ["C", 0.0, 0.0, 0.1678], ["C", 0.1667, 0.3333, 0.1678], ["C", 0.3333, 0.6667, 0.1678], ["C", 0.3333, 0.1667, 0.1678], ["C", 0.5, 0.5, 0.1678], ["C", 0.6667, 0.8333, 0.1678], ["C", 0.5, 1.0, 0.1678], ["C", 0.6667, 0.3333, 0.1678], ["C", 0.8333, 0.6667, 0.1678], ["C", 0.8333, 0.1667, 0.1678], ["Si", 1.0, 0.5, 0.2067], ["Si", 0.1667, 0.8333, 0.2067], ["Si", 0.0, 0.0, 0.2067], ["Si", 0.1667, 0.3333, 0.2067], ["Si", 0.3333, 0.6667, 0.2067], ["Si", 0.3333, 0.1667, 0.2067], ["Si", 0.5, 0.5, 0.2067], ["Si", 0.6667, 0.8333, 0.2067], ["Si", 0.5, 1.0, 0.2067], ["Si", 0.6667, 0.3333, 0.2067], ["Si", 0.8333, 0.6667, 0.2067], ["Si", 0.8333, 0.1667, 0.2067], ["C", 0.1667, 0.6667, 0.2196], ["C", 0.3333, 0.0, 0.2196], ["C", 0.1667, 0.1667, 0.2196], ["C", 0.3333, 0.5, 0.2196], ["C", 0.5, 0.8333, 0.2196], ["C", 0.5, 0.3333, 0.2196], ["C", 0.6667, 0.6667, 0.2196], ["C", 0.8333, 0.0, 0.2196], ["C", 0.6667, 0.1667, 0.2196], ["C", 0.8333, 0.5, 0.2196], ["C", 0.0, 0.8333, 0.2196], ["C", 0.0, 0.3333, 0.2196], ["H", 0.1667, 0.6667, 0.2416], ["H", 0.3333, 0.0, 0.2416], ["H", 0.1667, 0.1667, 0.2416], ["H", 0.3333, 0.5, 0.2416], ["H", 0.5, 0.8333, 0.2416], ["H", 0.5, 0.3333, 0.2416], ["H", 0.6667, 0.6667, 0.2416], ["H", 0.8333, 0.0, 0.2416], ["H", 0.6667, 0.1667, 0.2416], ["H", 0.8333, 0.5, 0.2416], ["H", 0.0, 0.8333, 0.2416], ["H", 0.0, 0.3333, 0.2416], ["Hf", 0.6012, 0.4519, 0.6282], ["O", 0.5049, 0.4719, 0.9134], ["O", 0.502, 0.0092, 0.9676], ["O", 0.7282, 0.4589, 0.7264], ["O", 0.419, 0.3242, 0.6505], ["O", 0.3312, 0.1621, 0.9663], ["O", 0.7405, 0.9846, 0.6953], ["Hf", 0.2615, 0.5278, 0.6913], ["Hf", 0.3823, 0.0355, 0.6212], ["Hf", 0.9305, 0.1935, 0.6985], ["Hf", 0.4385, 0.087, 0.9378], ["O", 0.8348, 0.0928, 0.7905], ["O", 0.3182, 0.3877, 0.704], ["O", 0.8691, 0.1619, 0.8611], ["O", 0.3298, 0.6745, 0.595], ["O", 0.2098, 0.2823, 0.8651], ["O", 0.8131, 0.648, 0.598], ["O", 0.7649, 0.749, 0.9192], ["O", 0.6413, 0.6266, 0.6489], ["Hf", 0.719, 0.7986, 0.6742], ["O", 0.1969, 0.3361, 0.9665], ["O", 0.2401, 0.0357, 0.6518], ["O", 0.6696, 0.8397, 0.5951], ["O", 0.5817, 0.1712, 0.6396], ["Ca", 0.1557, 0.6222, 0.6238], ["O", 0.5192, 0.6927, 0.6968], ["O", 0.3074, 0.1466, 0.9138], ["Ca", 0.552, 0.3223, 0.8122], ["O", 0.499, 0.9989, 0.5943], ["O", 0.1791, 0.8521, 0.9655], ["O", 0.954, 0.338, 0.9083], ["O", 0.2636, 0.7262, 0.7033], ["O", 0.6228, 0.5019, 0.7776], ["O", 0.1851, 0.8483, 0.5993], ["O", 0.2715, 0.5504, 0.6525], ["O", 0.7491, 0.2442, 0.6914], ["O", 0.9756, 0.0654, 0.7264], ["Hf", 0.807, 0.9269, 0.937], ["Hf", 0.81, 0.5828, 0.7591], ["Ca", 0.1094, 0.5672, 0.7435], ["O", 0.8255, 0.4999, 0.9196], ["O", 0.8229, 0.1905, 0.7408], ["Hf", 0.2932, 0.2098, 0.6841], ["O", 0.8198, 0.1622, 0.5943], ["Ca", 0.9843, 0.8101, 0.6257], ["O", 0.6299, 0.89, 0.6465], ["O", 0.9963, 0.0741, 0.9144], ["O", 0.5386, 0.9552, 0.8621], ["O", 0.0486, 0.4216, 0.7037], ["Hf", 0.7867, 0.2569, 0.7815], ["Hf", 0.3795, 0.3101, 0.8862], ["O", 0.4954, 0.0042, 0.7054], ["Hf", 0.9905, 0.8764, 0.7231], ["Hf", 0.8084, 0.9959, 0.755], ["O", 0.6204, 0.2, 0.9173], ["Ca", 0.1574, 0.6871, 0.9376], ["O", 0.3323, 0.1611, 0.5965], ["O", 0.2225, 0.3398, 0.9166], ["O", 0.3955, 0.9048, 0.6525], ["O", 0.0706, 0.715, 0.6604], ["Hf", 0.794, 0.306, 0.6213], ["O", 0.5121, 0.5149, 0.9658], ["O", 0.7038, 0.2356, 0.8187], ["Ca", 0.68, 0.2228, 0.8716], ["O", 0.9889, 0.4876, 0.9646], ["Hf", 0.2379, 0.8696, 0.6789], ["O", 0.6669, 0.3449, 0.9654], ["Hf", 0.7012, 0.5608, 0.9367], ["O", 0.8334, 0.1725, 0.9644], ["O", 0.9061, 0.4739, 0.7747], ["O", 0.5991, 0.8865, 0.754], ["O", 0.157, 0.3425, 0.5962], ["O", 0.9864, 0.0087, 0.598], ["Ca", 0.7151, 0.0227, 0.8319], ["O", 0.7853, 0.4562, 0.6445], ["O", 0.8423, 0.8129, 0.7556], ["O", 0.9639, 0.4663, 0.5975], ["O", 0.4996, 0.4963, 0.5972], ["O", 0.3209, 0.6436, 0.965], ["Hf", 0.4696, 0.805, 0.7224], ["O", 0.3733, 0.6529, 0.9091], ["Hf", 0.8237, 0.3289, 0.9383], ["Hf", 0.6159, 0.0485, 0.6682], ["O", 0.998, 0.012, 0.966], ["O", 0.3532, 0.9071, 0.9157], ["O", 0.3397, 0.6089, 0.7396], ["O", 0.4559, 0.2487, 0.7109], ["O", 0.6544, 0.3328, 0.5957], ["Hf", 0.8081, 0.998, 0.6203], ["O", 0.8488, 0.75, 0.6963], ["O", 0.0956, 0.203, 0.6758], ["O", 0.8307, 0.1694, 0.6471], ["O", 0.1855, 0.9924, 0.7042], ["O", 0.5122, 0.303, 0.8586], ["Hf", 0.027, 0.2304, 0.8869], ["O", 0.6692, 0.8348, 0.9676], ["O", 0.681, 0.9667, 0.9143], ["O", 0.0128, 0.7109, 0.7371], ["Ca", 0.8799, 0.53, 0.6869], ["Hf", 0.1677, 0.1644, 0.9416], ["Hf", 0.3641, 0.5174, 0.9379], ["O", 0.8308, 0.6689, 0.9678], ["Ca", 0.4899, 0.4851, 0.7342], ["O", 0.8881, 0.9223, 0.6487], ["Hf", 0.6151, 0.2234, 0.7234], ["Ca", 0.4771, 0.6732, 0.6246], ["O", 0.6016, 0.2143, 0.7649], ["Hf", 0.4916, 0.862, 0.8978], ["Ca", 0.1879, 0.2162, 0.6256]]}, "structure_after_r2scan": {"lattice_angstrom": [[9.228, 5.328, 0.0], [-9.228, 5.328, 0.0], [0.0, 0.0, 48.727]], "sites_fractional": [["Si", 0.9924, 0.4922, 0.5629], ["Si", 0.1702, 0.8338, 0.5646], ["Si", 0.9995, 0.0011, 0.5631], ["Si", 0.1646, 0.335, 0.5635], ["Si", 0.3327, 0.6658, 0.5621], ["Si", 0.3324, 0.1644, 0.5624], ["Si", 0.4975, 0.4982, 0.5629], ["Si", 0.6658, 0.8316, 0.5612], ["Si", 0.5005, 0.997, 0.5608], ["Si", 0.6631, 0.3317, 0.5612], ["Si", 0.8271, 0.6605, 0.5646], ["Si", 0.8314, 0.1651, 0.5598], ["C", 0.162, 0.6635, 0.551], ["C", 0.3323, 0.9981, 0.5495], ["C", 0.1662, 0.1664, 0.5504], ["C", 0.3326, 0.4989, 0.5497], ["C", 0.4997, 0.8313, 0.5486], ["C", 0.4972, 0.3318, 0.5497], ["C", 0.6648, 0.664, 0.5499], ["C", 0.8334, 0.9987, 0.549], ["C", 0.6651, 0.1664, 0.5486], ["C", 0.8304, 0.4981, 0.5497], ["C", 0.9991, 0.8312, 0.5523], ["C", 0.9983, 0.3319, 0.549], ["Si", 0.1652, 0.666, 0.5114], ["Si", 0.3324, 0.9992, 0.5108], ["Si", 0.1666, 0.1666, 0.5112], ["Si", 0.3335, 0.4997, 0.511], ["Si", 0.4999, 0.8326, 0.5104], ["Si", 0.4993, 0.3332, 0.5107], ["Si", 0.6662, 0.6658, 0.511], ["Si", 0.8337, 0.9997, 0.5104], ["Si", 0.6663, 0.1669, 0.5102], ["Si", 0.833, 0.5, 0.5109], ["Si", 0.9999, 0.8327, 0.5119], ["Si", 0.0001, 0.3335, 0.5106], ["C", 0.1667, 0.5, 0.4979], ["C", 0.3333, 0.8333, 0.4979], ["C", 0.1667, 1.0, 0.4979], ["C", 0.3333, 0.3333, 0.4979], ["C", 0.5, 0.6667, 0.4979], ["C", 0.5, 0.1667, 0.4979], ["C", 0.6667, 0.5, 0.4979], ["C", 0.8333, 0.8333, 0.4979], ["C", 0.6667, 1.0, 0.4979], ["C", 0.8333, 0.3333, 0.4979], ["C", 0.0, 0.6667, 0.4979], ["C", 0.0, 0.1667, 0.4979], ["Si", 0.1667, 0.5, 0.4591], ["Si", 0.3333, 0.8333, 0.4591], ["Si", 0.1667, 1.0, 0.4591], ["Si", 0.3333, 0.3333, 0.4591], ["Si", 0.5, 0.6667, 0.4591], ["Si", 0.5, 0.1667, 0.4591], ["Si", 0.6667, 0.5, 0.4591], ["Si", 0.8333, 0.8333, 0.4591], ["Si", 0.6667, 1.0, 0.4591], ["Si", 0.8333, 0.3333, 0.4591], ["Si", 0.0, 0.6667, 0.4591], ["Si", 0.0, 0.1667, 0.4591], ["C", 0.1667, 0.6667, 0.4461], ["C", 0.3333, 0.0, 0.4461], ["C", 0.1667, 0.1667, 0.4461], ["C", 0.3333, 0.5, 0.4461], ["C", 0.5, 0.8333, 0.4461], ["C", 0.5, 0.3333, 0.4461], ["C", 0.6667, 0.6667, 0.4461], ["C", 0.8333, 0.0, 0.4461], ["C", 0.6667, 0.1667, 0.4461], ["C", 0.8333, 0.5, 0.4461], ["C", 0.0, 0.8333, 0.4461], ["C", 0.0, 0.3333, 0.4461], ["Si", 0.1667, 0.6667, 0.4074], ["Si", 0.3333, 0.0, 0.4074], ["Si", 0.1667, 0.1667, 0.4074], ["Si", 0.3333, 0.5, 0.4074], ["Si", 0.5, 0.8333, 0.4074], ["Si", 0.5, 0.3333, 0.4074], ["Si", 0.6667, 0.6667, 0.4074], ["Si", 0.8333, 0.0, 0.4074], ["Si", 0.6667, 0.1667, 0.4074], ["Si", 0.8333, 0.5, 0.4074], ["Si", 0.0, 0.8333, 0.4074], ["Si", 0.0, 0.3333, 0.4074], ["C", 1.0, 0.5, 0.3946], ["C", 0.1667, 0.8333, 0.3946], ["C", 0.0, 0.0, 0.3946], ["C", 0.1667, 0.3333, 0.3946], ["C", 0.3333, 0.6667, 0.3946], ["C", 0.3333, 0.1667, 0.3946], ["C", 0.5, 0.5, 0.3946], ["C", 0.6667, 0.8333, 0.3946], ["C", 0.5, 1.0, 0.3946], ["C", 0.6667, 0.3333, 0.3946], ["C", 0.8333, 0.6667, 0.3946], ["C", 0.8333, 0.1667, 0.3946], ["Si", 1.0, 0.5, 0.3557], ["Si", 0.1667, 0.8333, 0.3557], ["Si", 0.0, 0.0, 0.3557], ["Si", 0.1667, 0.3333, 0.3557], ["Si", 0.3333, 0.6667, 0.3557], ["Si", 0.3333, 0.1667, 0.3557], ["Si", 0.5, 0.5, 0.3557], ["Si", 0.6667, 0.8333, 0.3557], ["Si", 0.5, 1.0, 0.3557], ["Si", 0.6667, 0.3333, 0.3557], ["Si", 0.8333, 0.6667, 0.3557], ["Si", 0.8333, 0.1667, 0.3557], ["C", 0.1667, 0.6667, 0.3428], ["C", 0.3333, 0.0, 0.3428], ["C", 0.1667, 0.1667, 0.3428], ["C", 0.3333, 0.5, 0.3428], ["C", 0.5, 0.8333, 0.3428], ["C", 0.5, 0.3333, 0.3428], ["C", 0.6667, 0.6667, 0.3428], ["C", 0.8333, 0.0, 0.3428], ["C", 0.6667, 0.1667, 0.3428], ["C", 0.8333, 0.5, 0.3428], ["C", 0.0, 0.8333, 0.3428], ["C", 0.0, 0.3333, 0.3428], ["H", 0.1667, 0.6667, 0.3208], ["H", 0.3333, 0.0, 0.3208], ["H", 0.1667, 0.1667, 0.3208], ["H", 0.3333, 0.5, 0.3208], ["H", 0.5, 0.8333, 0.3208], ["H", 0.5, 0.3333, 0.3208], ["H", 0.6667, 0.6667, 0.3208], ["H", 0.8333, 0.0, 0.3208], ["H", 0.6667, 0.1667, 0.3208], ["H", 0.8333, 0.5, 0.3208], ["H", 0.0, 0.8333, 0.3208], ["H", 0.0, 0.3333, 0.3208], ["Si", 0.9989, 0.4987, 0.9988], ["Si", 0.1701, 0.839, 0.9986], ["Si", 0.9982, 0.0001, 0.0005], ["Si", 0.1721, 0.3353, 0.0006], ["Si", 0.3318, 0.665, 0.999], ["Si", 0.3348, 0.1662, 0.0009], ["Si", 0.5044, 0.5046, 0.0004], ["Si", 0.6666, 0.8333, 0.0007], ["Si", 0.5019, 0.0015, 0.0008], ["Si", 0.6679, 0.3368, 0.9997], ["Si", 0.8355, 0.6686, 0.0009], ["Si", 0.8338, 0.1675, 0.9986], ["C", 0.1661, 0.6675, 0.0114], ["C", 0.3353, 0.0016, 0.0134], ["C", 0.1673, 0.1662, 0.0128], ["C", 0.3364, 0.5021, 0.0129], ["C", 0.4985, 0.832, 0.0125], ["C", 0.5007, 0.3352, 0.0124], ["C", 0.6685, 0.6682, 0.0136], ["C", 0.8333, 0.0019, 0.0128], ["C", 0.6693, 0.1697, 0.0125], ["C", 0.835, 0.5007, 0.0129], ["C", 0.0024, 0.8361, 0.0126], ["C", 0.0027, 0.3337, 0.0118], ["Si", 0.1663, 0.6668, 0.0509], ["Si", 0.3333, 0.0, 0.0518], ["Si", 0.1665, 0.1662, 0.0518], ["Si", 0.334, 0.5007, 0.0517], ["Si", 0.4991, 0.8326, 0.0514], ["Si", 0.5003, 0.3336, 0.0515], ["Si", 0.6667, 0.6667, 0.0519], ["Si", 0.8333, 0.0006, 0.0515], ["Si", 0.6675, 0.1675, 0.0514], ["Si", 0.8338, 0.4998, 0.0515], ["Si", 0.0006, 0.8338, 0.0514], ["Si", 0.0002, 0.3333, 0.0511], ["C", 0.1667, 0.5, 0.0645], ["C", 0.3333, 0.8333, 0.0645], ["C", 0.1667, 1.0, 0.0645], ["C", 0.3333, 0.3333, 0.0645], ["C", 0.5, 0.6667, 0.0645], ["C", 0.5, 0.1667, 0.0645], ["C", 0.6667, 0.5, 0.0645], ["C", 0.8333, 0.8333, 0.0645], ["C", 0.6667, 1.0, 0.0645], ["C", 0.8333, 0.3333, 0.0645], ["C", 0.0, 0.6667, 0.0645], ["C", 0.0, 0.1667, 0.0645], ["Si", 0.1667, 0.5, 0.1033], ["Si", 0.3333, 0.8333, 0.1033], ["Si", 0.1667, 1.0, 0.1033], ["Si", 0.3333, 0.3333, 0.1033], ["Si", 0.5, 0.6667, 0.1033], ["Si", 0.5, 0.1667, 0.1033], ["Si", 0.6667, 0.5, 0.1033], ["Si", 0.8333, 0.8333, 0.1033], ["Si", 0.6667, 1.0, 0.1033], ["Si", 0.8333, 0.3333, 0.1033], ["Si", 0.0, 0.6667, 0.1033], ["Si", 0.0, 0.1667, 0.1033], ["C", 0.1667, 0.6667, 0.1163], ["C", 0.3333, 0.0, 0.1163], ["C", 0.1667, 0.1667, 0.1163], ["C", 0.3333, 0.5, 0.1163], ["C", 0.5, 0.8333, 0.1163], ["C", 0.5, 0.3333, 0.1163], ["C", 0.6667, 0.6667, 0.1163], ["C", 0.8333, 0.0, 0.1163], ["C", 0.6667, 0.1667, 0.1163], ["C", 0.8333, 0.5, 0.1163], ["C", 0.0, 0.8333, 0.1163], ["C", 0.0, 0.3333, 0.1163], ["Si", 0.1667, 0.6667, 0.155], ["Si", 0.3333, 0.0, 0.155], ["Si", 0.1667, 0.1667, 0.155], ["Si", 0.3333, 0.5, 0.155], ["Si", 0.5, 0.8333, 0.155], ["Si", 0.5, 0.3333, 0.155], ["Si", 0.6667, 0.6667, 0.155], ["Si", 0.8333, 0.0, 0.155], ["Si", 0.6667, 0.1667, 0.155], ["Si", 0.8333, 0.5, 0.155], ["Si", 0.0, 0.8333, 0.155], ["Si", 0.0, 0.3333, 0.155], ["C", 1.0, 0.5, 0.1678], ["C", 0.1667, 0.8333, 0.1678], ["C", 0.0, 0.0, 0.1678], ["C", 0.1667, 0.3333, 0.1678], ["C", 0.3333, 0.6667, 0.1678], ["C", 0.3333, 0.1667, 0.1678], ["C", 0.5, 0.5, 0.1678], ["C", 0.6667, 0.8333, 0.1678], ["C", 0.5, 1.0, 0.1678], ["C", 0.6667, 0.3333, 0.1678], ["C", 0.8333, 0.6667, 0.1678], ["C", 0.8333, 0.1667, 0.1678], ["Si", 1.0, 0.5, 0.2067], ["Si", 0.1667, 0.8333, 0.2067], ["Si", 0.0, 0.0, 0.2067], ["Si", 0.1667, 0.3333, 0.2067], ["Si", 0.3333, 0.6667, 0.2067], ["Si", 0.3333, 0.1667, 0.2067], ["Si", 0.5, 0.5, 0.2067], ["Si", 0.6667, 0.8333, 0.2067], ["Si", 0.5, 1.0, 0.2067], ["Si", 0.6667, 0.3333, 0.2067], ["Si", 0.8333, 0.6667, 0.2067], ["Si", 0.8333, 0.1667, 0.2067], ["C", 0.1667, 0.6667, 0.2196], ["C", 0.3333, 0.0, 0.2196], ["C", 0.1667, 0.1667, 0.2196], ["C", 0.3333, 0.5, 0.2196], ["C", 0.5, 0.8333, 0.2196], ["C", 0.5, 0.3333, 0.2196], ["C", 0.6667, 0.6667, 0.2196], ["C", 0.8333, 0.0, 0.2196], ["C", 0.6667, 0.1667, 0.2196], ["C", 0.8333, 0.5, 0.2196], ["C", 0.0, 0.8333, 0.2196], ["C", 0.0, 0.3333, 0.2196], ["H", 0.1667, 0.6667, 0.2416], ["H", 0.3333, 0.0, 0.2416], ["H", 0.1667, 0.1667, 0.2416], ["H", 0.3333, 0.5, 0.2416], ["H", 0.5, 0.8333, 0.2416], ["H", 0.5, 0.3333, 0.2416], ["H", 0.6667, 0.6667, 0.2416], ["H", 0.8333, 0.0, 0.2416], ["H", 0.6667, 0.1667, 0.2416], ["H", 0.8333, 0.5, 0.2416], ["H", 0.0, 0.8333, 0.2416], ["H", 0.0, 0.3333, 0.2416], ["Hf", 0.6137, 0.4562, 0.6271], ["O", 0.5048, 0.4711, 0.9138], ["O", 0.5022, 0.0085, 0.9677], ["O", 0.7346, 0.4545, 0.727], ["O", 0.4315, 0.3224, 0.6501], ["O", 0.3296, 0.1613, 0.9664], ["O", 0.7602, 0.988, 0.694], ["Hf", 0.2786, 0.5269, 0.6907], ["Hf", 0.3916, 0.0358, 0.621], ["Hf", 0.9447, 0.1902, 0.7005], ["Hf", 0.4314, 0.0799, 0.9384], ["O", 0.8439, 0.0848, 0.7917], ["O", 0.3438, 0.3926, 0.7026], ["O", 0.8752, 0.1555, 0.8611], ["O", 0.336, 0.6732, 0.595], ["O", 0.2169, 0.2856, 0.8654], ["O", 0.8131, 0.6441, 0.598], ["O", 0.7652, 0.7497, 0.9191], ["O", 0.6514, 0.6283, 0.6484], ["Hf", 0.7336, 0.8004, 0.6734], ["O", 0.1969, 0.336, 0.9666], ["O", 0.2529, 0.0345, 0.6526], ["O", 0.6748, 0.8397, 0.5949], ["O", 0.5918, 0.1687, 0.6396], ["Ca", 0.162, 0.6176, 0.6233], ["O", 0.5286, 0.6986, 0.6946], ["O", 0.3034, 0.143, 0.9139], ["Ca", 0.5721, 0.3273, 0.816], ["O", 0.5039, 0.9979, 0.594], ["O", 0.1825, 0.8549, 0.9655], ["O", 0.9378, 0.3267, 0.9069], ["O", 0.2762, 0.7226, 0.7037], ["O", 0.6426, 0.4944, 0.7791], ["O", 0.1895, 0.8458, 0.5992], ["O", 0.2792, 0.5447, 0.652], ["O", 0.7652, 0.2442, 0.6922], ["O", 0.9914, 0.0569, 0.7276], ["Hf", 0.8059, 0.9273, 0.9371], ["Hf", 0.8269, 0.5777, 0.7596], ["Ca", 0.1272, 0.5616, 0.7435], ["O", 0.8254, 0.4992, 0.9199], ["O", 0.8489, 0.1861, 0.7415], ["Hf", 0.3067, 0.2066, 0.6836], ["O", 0.8221, 0.1605, 0.5939], ["Ca", 0.9899, 0.805, 0.6251], ["O", 0.6419, 0.8903, 0.6461], ["O", 0.9955, 0.0741, 0.9143], ["O", 0.5409, 0.9503, 0.862], ["O", 0.0669, 0.4189, 0.7046], ["Hf", 0.7999, 0.2497, 0.7817], ["Hf", 0.3834, 0.3092, 0.8871], ["O", 0.51, 0.0017, 0.7052], ["Hf", 0.0053, 0.8688, 0.7232], ["Hf", 0.8285, 0.9889, 0.7566], ["O", 0.616, 0.1965, 0.9187], ["Ca", 0.1561, 0.6869, 0.9384], ["O", 0.3364, 0.1584, 0.5966], ["O", 0.2205, 0.3396, 0.9169], ["O", 0.4061, 0.9018, 0.6519], ["O", 0.0818, 0.7123, 0.6606], ["Hf", 0.8019, 0.3058, 0.6207], ["O", 0.5129, 0.5151, 0.966], ["O", 0.7177, 0.2344, 0.8184], ["Ca", 0.6998, 0.2224, 0.8756], ["O", 0.9883, 0.4865, 0.9648], ["Hf", 0.2505, 0.8653, 0.6787], ["O", 0.6688, 0.3464, 0.9658], ["Hf", 0.7022, 0.5617, 0.9371], ["O", 0.833, 0.1719, 0.9647], ["O", 0.9219, 0.4672, 0.7745], ["O", 0.6214, 0.8773, 0.7529], ["O", 0.1588, 0.3406, 0.5962], ["O", 0.9926, 0.0077, 0.5975], ["Ca", 0.7183, 0.0162, 0.8327], ["O", 0.7945, 0.4559, 0.6444], ["O", 0.8673, 0.8075, 0.7576], ["O", 0.9688, 0.4679, 0.5971], ["O", 0.5024, 0.4943, 0.5971], ["O", 0.3208, 0.6437, 0.9651], ["Hf", 0.4828, 0.8011, 0.7225], ["O", 0.3737, 0.6495, 0.9089], ["Hf", 0.8211, 0.3276, 0.9395], ["Hf", 0.6305, 0.049, 0.6676], ["O", 0.9967, 0.0118, 0.966], ["O", 0.35, 0.9023, 0.9155], ["O", 0.3584, 0.6045, 0.7394], ["O", 0.4628, 0.2405, 0.7123], ["O", 0.6592, 0.3301, 0.5956], ["Hf", 0.8179, 0.9988, 0.6193], ["O", 0.8586, 0.7489, 0.6967], ["O", 0.1106, 0.2002, 0.6774], ["O", 0.8405, 0.1699, 0.6461], ["O", 0.1994, 0.9856, 0.7047], ["O", 0.5212, 0.3032, 0.8604], ["Hf", 0.0319, 0.2317, 0.8873], ["O", 0.6708, 0.834, 0.9676], ["O", 0.676, 0.9649, 0.9147], ["O", 0.0239, 0.698, 0.7357], ["Ca", 0.8906, 0.5257, 0.6869], ["Hf", 0.1661, 0.1635, 0.9422], ["Hf", 0.3635, 0.5164, 0.9386], ["O", 0.8324, 0.6689, 0.9679], ["Ca", 0.5018, 0.4686, 0.7354], ["O", 0.8993, 0.9218, 0.6479], ["Hf", 0.6252, 0.2178, 0.7232], ["Ca", 0.4863, 0.6751, 0.6242], ["O", 0.6153, 0.1969, 0.7639], ["Hf", 0.4885, 0.858, 0.8978], ["Ca", 0.2004, 0.2212, 0.6254]]}, "definitions": "The barrier for holes is the channel's valence edge less the insulator's, and that for electrons is the insulator's conduction edge less the channel's. By our own rule, the glass's valence edge passes over one filled level for every 20 anions, which in oxides usually puts it 0.2 to 0.7 eV under the highest, and with nitrogen can put it further. Its conduction edge passes over up to as many empty levels that are spread over fewer than ten atoms.", "run_times": ["r²SCAN and HSE06 on the channel's crystal (8 atoms): 8 s on 16 vCPUs (Intel Xeon).", "melt, quench and vibrations of the glass with PET-MAD, 6 runs (100 atoms): 1,491 to 6,026 s each on 4 vCPUs (AMD EPYC).", "r²SCAN relaxation of the glass in the DFT code, 6 runs (100 atoms): 121 to 696 s each on 16 vCPUs (AMD EPYC).", "levels of the glass in the DFT code, once with HSE06 and twice with dielectric-dependent PBE0, 6 runs (100 atoms): 595 to 1,280 s each on 16 vCPUs (AMD EPYC, Intel Xeon).", "melt and quench of the insulator on the channel with PET-MAD, 10 runs (277 atoms): 657 to 1,411 s each on 16 vCPUs (AMD EPYC, Intel Xeon).", "r²SCAN relaxation of the stack in the DFT code, 10 runs (373 atoms): 231 to 548 s each on 16 vCPUs (AMD EPYC, Intel Xeon)."]}